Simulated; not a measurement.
{"film": "amorphous In–Ga–Zn oxide (In:Ga:Zn = 10:1:1)", "defect": "one added H", "series": "Added H atoms in amorphous In–Ga–Zn oxide (In:Ga:Zn = 10:1:1), from site to site", "method": "Plane-wave PAW DFT in our DFT code, at the one k-point (¼, ¼, ¼) and at the film's own fixed lattice. r²SCAN found the structures, with the middle of a smooth cutoff at 330 eV in the searches and then at 540 eV. HSE06, DD-PBE0 and HISS are single points at those structures, at 510 eV. DD-PBE0 has 1/ε∞ = 0.25 of exact exchange, by the film's calculated ε∞, and HISS is a double range-separated hybrid. An even number of electrons was relaxed without spin, and then tested for a lower magnetic state in r²SCAN, but in the hybrids only at saddles with a narrow gap. \"HSE06, relaxed\" is no single point, but has each structure converged again in HSE06. At each charge DFT relaxed starting structures about the site, and for a full shell that stayed there a learned potential proposed more. The lowest form at the site was taken, which needn't be the lowest in the cell. Where hops were searched, it then settled, step by step, into any lower minimum that it reaches with its electrons kept, either over less than 0.2 eV or, if that minimum is no hop away, by a way no higher than its lowest hop. Values are for the settled form unless they say otherwise. H was searched throughout one sphere, of radius 3.5 Å about an O, so its forms lie at different places. At +1 it's a hydroxyl. At −1 it was searched as H⁻ on metal, and separately as a hydroxyl beside two electrons that metals trap within 4.2 Å of the H, and a level takes the lower of those in each method unless it says otherwise. That second search mostly began by drawing two metals together as the O between them made way. It had no learned potential, hops or settling, so how fast its form arises is unknown, and charge 0 wasn't started from it. A formation energy has the Fermi level at the conduction edge, counts O from ½O₂ and H from ½H₂ at rest, and has Kumagai and Oba's correction for a charge's images. A level (q/q′) is the Fermi level at which those charges tie. Levels are counted from the same method's conduction edge in the perfect cell, with its atoms at rest, so a negative one is in the gap and a positive one in the band. That edge is at Γ, from a 2×2×2 mesh. Electrons that spread over more than a quarter of the atoms are the band's, and give no value. Atoms' shares and charges, lengths and harmonic wavenumbers are r²SCAN's. A free energy adds the ideal gas and three modes for each atom that comes or goes, and no other change in the film's vibrations or edges. To see whether the glass itself had relaxed, each full shell's form was undone, with any missing O put back in the best of up to 25 holes. A form one hop away wasn't, and may include such a gain. It's the end of one of the lowest few hops, and others may end lower. In, Ga and Zn count as bonded to O within 2.65, 2.35 and 2.5 Å, and to H within 2.45, 2.2 and 2.25. A bond to O is broken or made if it passes that by 0.15 Å on both sides. Coordinates are in Å from the O, the vacant site, the H or the middle of two H.", "film's_making": "The film is modelled by 7 cubic, periodic and stoichiometric cells of 177 atoms, with no surface and no hydrogen of their own. A learned potential cooled each from a melt, at 30 K/ps from 1,900 to 700 K, at no pressure. Most compositions were cooled more slowly, but those like this one then tend to crystallise. 1 more of this film's cells was dropped for beginning to crystallise. r²SCAN relaxed the cells to zero pressure, though a cube keeps a shear stress of about 1 GPa, and aged them: it put a vacancy (neutral, and +2) or a proton at each O, or a hydride beside each metal atom, relaxed, undid that and relaxed again, and kept any form that was over 0.04 eV lower with no O–O or metal–metal bond. A wider search can still find lower ones. A sputtered or ALD film isn't made so, and its structure may differ.", "known_errors": "At 34 sites r²SCAN's search was repeated with twice the effort and another seed. Of their 60 forms, 49 kept their energy within 0.05 eV. Seven came out lower, by up to 0.4 eV (about 30% of r²SCAN's gap), and four higher, by up to 0.75. Forms in five compositions were relaxed again in cells eight times as large, in r²SCAN at the lower cutoff and with no new search. Some bare vacancies then gave their electrons to the band, and fell by 0.4 to 1.5 eV (30% of r²SCAN's gap or more), so the small cell can hold forms that a film wouldn't. They were all three neutral ones whose filled level lay within 0.3 eV of the conduction edge, three of 13 from there to 0.7, and seven of nine at +1 within 0.6, but none of 13 deeper forms. With electrons kept at the defect, 39 levels moved by 0.05 eV (root mean square; 4% of that gap), and 81 formation energies by 0.06, but 20 others, in which more than five atoms move over 0.5 Å, by 0.18 (15%). At the same structures, 16 r²SCAN levels differed in VASP by 0.04 eV, and 40 formation energies by 0.07 (root mean squares; 3 and 5% of the gap). From each method's conduction edge, 29 levels lay on average 0.57 eV higher in r²SCAN than in the RPA with G₀W₀'s edge, and 0.40 higher in HSE06 (19 and 14% of G₀W₀'s gap). DD-PBE0's and HISS's differed from the RPA's by 2 and 5% of it (root mean squares), though their gaps are 17% wider. Those tests were made before the hydroxyl was searched at −1. With about twice the starts its energy stayed within 0.05 eV at 17 of 24 sites, fell at six, by up to 0.3 eV (about 25% of r²SCAN's gap), and rose at one, by 0.4. A site then also starts from the whole cell's other minima, which lowered about one in eight, by a median of 0.3 eV and up to 1.2. Others may be missed by as much. In cells eight times as large, 20 forms with two electrons trapped beside one H were relaxed again too. Five of the nine whose filled level lay over r²SCAN's conduction edge or within 0.3 eV of it gave them to the band, but none of 11 deeper ones. With their electrons kept, their levels moved by 0.05 eV (root mean square; 3% of r²SCAN's gap). With the hydroxyl, 13 r²SCAN levels differed in VASP by 0.02 eV (2% of the gap), and 11 lay on average 0.57 eV over the RPA's, HSE06's 0.36 over, DD-PBE0's 0.04 under and HISS's 0.06 over (19, 12, 1 and 2% of G₀W₀'s gap). The correction for images puts its whole charge at the H, which by a model of two point charges lowers its level by about 0.02 eV.", "lab_check": "We found no measured thermodynamic level or formation energy of this defect in an amorphous film, so those and their trends with composition are unchecked. r²SCAN and HSE06 make H a shallow donor in crystalline ZnO, In₂O₃ and β-Ga₂O₃, as H or muonium is observed to be, while DD-PBE0 and HISS put its (+1/−1) level 0.3 eV under β-Ga₂O₃'s conduction edge. In dense amorphous InGaZnO₄ each method makes the lowest H⁺ stabler than the lowest H⁻ up to the conduction edge, in all eight cells, and in HSE06 no neutral atom was stable at any of 58 sites, as measured carriers and muons imply. A hydroxyl beside two trapped electrons, which was searched after that check, is stabler than the cell's lowest H⁺ at the edge in one of them in DD-PBE0 and HISS, and in none in r²SCAN or HSE06. With no bar set, H⁻'s filled level there (at the 50 or so sites where it stood out from the valence band) was on average 27% shallower in HSE06 than a measured state that grows with H but may be OH's, and 3 to 6% deeper in HISS and DD-PBE0. Five of hydrogen's harmonic wavenumbers in crystalline ZnO and In₂O₃ were 5.3% from measured ones in r²SCAN (root mean square, with the stretches' anharmonicity taken out), which just misses our bar of 5%. HSE06's gap of amorphous InGaZnO₄ is 21% under measured ones, and DD-PBE0's and HISS's are 8 to 9% over.", "cell": {"atoms": "In60 Ga6 Zn6 O105", "side_Å": 13.34, "film's_density_g/cm³": 6.57}, "site": "cell 1, site 161, an O that was chosen at random, apart from its cell's others", "cell's_gap_eV": {"r²SCAN": 1.03, "HSE06": 2.08, "DD-PBE0": 2.76, "HISS": 2.98, "HSE06, relaxed": 2.15}, "calculated_static_permittivity_in_the_correction": 14.6, "charges": [{"charge": "+1", "starting_structures": "53, of which 17 went to another place or bonding", "hydrogen_is": "a hydroxyl", "hydrogen": [{"nearest_O_Å": 0.97, "next_O_Å": 1.91, "between_those_O_Å": 2.76, "nearest_O's_metals": "In at 2.08 Å (5 O), In at 2.13 Å (6 O)", "Bader_charge_e": 0.61}], "from_the_chosen_site_Å": 3.13, "film's_change": {"furthest_move": "In by 1.22 Å", "move_over_0.5_Å": "1 In and 3 O", "bonds_broken": "2 In–O", "bonds_made": "1 In–O"}, "atoms_within_3.5_Å_xyz": "H 0.00 0.00 0.00; O -0.62 0.75 0.07; O 0.24 -1.86 0.35; O 2.18 0.64 0.24; In -2.52 0.01 -0.36; In 2.13 -1.52 -0.43; O 0.67 0.07 2.58; Ga 0.25 -1.69 2.15; In -0.44 2.43 -1.21; In 1.31 1.93 1.73; O -1.78 -1.37 -1.84; O 1.35 -1.59 -2.45; O 0.17 1.39 -2.97; In -0.36 -0.65 -3.30; In -1.37 -3.07 -0.41; O 0.00 3.34 0.76; O -2.81 -1.83 0.68", "H's_wavenumbers_cm⁻¹": [3634, 769, 708], "formation_energy_eV": {"r²SCAN": -1.28, "HSE06": -1.17, "DD-PBE0": -0.87, "HISS": -0.85, "HSE06, relaxed": -1.14}, "of_which_the_images'_correction_in_r²SCAN_eV": 0.11, "to_add_for_a_free_energy_eV": {"for its H, against 0.05 bar of H₂": {"100 °C": 0.43}}}, {"charge": "0", "searched_without": "any start from the hydroxyl beside trapped electrons, which with one electron may be a form too, and the lowest", "starting_structures": "2, of which 2 gave electrons to the conduction band", "no_form": "r²SCAN found none here, and the hybrids weren't tried."}, {"charge": "−1", "searched_as": "H⁻ on metal", "starting_structures": "45, of which 3 went to another place or bonding and 17 gave electrons to the conduction band", "hydrogen_is": "a hydroxyl", "hydrogen": [{"nearest_O_Å": 0.986, "next_O_Å": 2.76, "between_those_O_Å": 2.78, "nearest_O's_metals": "In at 2.15 Å (5 O), In at 2.17 Å (6 O), In at 2.35 Å (5 O)", "Bader_charge_e": 0.49}], "trapped_electrons": {"of_the_highest_filled_level": "In with 3 O has 21% (and gains 0.84 e)"}, "from_the_chosen_site_Å": 5.41, "film's_change": {"furthest_move": "O by 1.28 Å", "move_over_0.5_Å": "4 O, 2 In and 1 Zn", "bonds_broken": "5 In–O and 1 Zn–O", "bonds_made": "1 In–O, 1 Ga–O and 1 Zn–O"}, "atoms_within_3.5_Å_xyz": "H 0.00 0.00 0.00; O 0.62 0.18 -0.75; In -1.98 0.44 1.26; In 0.70 -0.31 2.37; In -0.67 0.44 -2.44; In 2.18 -1.32 -0.91; O 2.36 -0.79 1.18; O -1.19 -1.57 -2.13; In 1.84 2.18 -0.63; O 0.18 2.61 -1.83; O 1.30 -3.10 0.13; O -3.39 -0.81 0.24", "H's_wavenumbers_cm⁻¹": [3206, 939, 677], "trapped_electrons'_Kohn–Sham_level_eV": {"r²SCAN": -0.14, "HSE06": -0.62, "DD-PBE0": -1.26, "HISS": -1.07}, "formation_energy_eV": {"r²SCAN": 1.19, "HSE06": 0.93, "DD-PBE0": 0.64, "HISS": 0.64}, "of_which_the_images'_correction_in_r²SCAN_eV": 0.05}, {"charge": "−1", "searched_as": "a hydroxyl beside two trapped electrons", "starting_structures": "101, of which 75 gave electrons to the conduction band, 7 trapped their charge elsewhere in the film and 5 went to another place or bonding", "hydrogen_is": "a hydroxyl", "hydrogen": [{"nearest_O_Å": 0.971, "next_O_Å": 1.96, "between_those_O_Å": 2.62, "nearest_O's_metals": "In at 2.20 Å (5 O), In at 2.22 Å (6 O), In at 2.25 Å (5 O)", "Bader_charge_e": 0.58}], "trapped_electrons": {"of_the_highest_filled_level": "In with 3 O has 21% (and gains 0.71 e)"}, "from_the_chosen_site_Å": 0.88, "film's_change": {"furthest_move": "O by 1.23 Å", "move_over_0.5_Å": "4 O, 1 Zn and 2 In", "bonds_broken": "2 In–O and 1 Zn–O", "bonds_made": "1 In–O, 1 Ga–O and 1 Zn–O"}, "atoms_within_3.5_Å_xyz": "H 0.00 0.00 0.00; O -0.68 -0.53 0.44; O 1.44 0.90 0.99; O 1.00 -1.17 -1.67; In -0.15 0.43 2.40; In -2.44 0.56 -0.29; In 0.06 -2.52 -0.21; In 2.50 0.10 -0.79; O -1.34 2.35 0.06; O 1.35 1.70 -1.72; O -1.67 1.06 -2.28; In 0.14 0.48 -3.10; In 1.01 3.05 -0.09", "H's_wavenumbers_cm⁻¹": [3634, 980, 768], "trapped_electrons'_Kohn–Sham_level_eV": {"r²SCAN": 0.26, "HSE06": -0.04, "DD-PBE0": -0.63, "HISS": -0.28, "HSE06, relaxed": -0.39}, "formation_energy_eV": {"r²SCAN": 1.19, "HSE06": 1.12, "DD-PBE0": 0.86, "HISS": 1.14, "HSE06, relaxed": 1.01}, "of_which_the_images'_correction_in_r²SCAN_eV": 0.01, "relaxed_at_+1,_in_r²SCAN_at_the_lower_cutoff": {"over_the_form_given_at_+1_eV": 0.42, "film's_furthest_atom_from_its_first_place_Å": 0.38}}], "level_(+1/−1)_from_the_conduction_edge_eV": {"r²SCAN": 1.23, "HSE06": 1.05, "DD-PBE0": 0.75, "HISS": 0.75}, "that_level_with_each_form_at_−1_eV": {"searched as H⁻ on metal": {"r²SCAN": 1.23, "HSE06": 1.05, "DD-PBE0": 0.75, "HISS": 0.75}, "searched as a hydroxyl beside two trapped electrons": {"r²SCAN": 1.24, "HSE06": 1.14, "DD-PBE0": 0.86, "HISS": 1.0, "HSE06, relaxed": 1.08}}, "stable_charge_at_the_conduction_edge,_before_any_hop": {"r²SCAN": "+1", "HSE06": "+1", "DD-PBE0": "+1", "HISS": "+1"}, "those_methods_agree_on_it": true, "notes": ["At charge +1, the film doesn't go back once the defect is undone, but in r²SCAN stays 0.38 eV over where it began.", "In the first form at −1, in r²SCAN, the highest filled level lies over the conduction edge or within 0.3 eV of it, so in a larger cell the band may take its electrons.", "In the first form at −1, relaxing in HSE06 led to another structure, with a move of 1.0 Å, so that has no value.", "In the first form at −1, it settled outside the places or the bonding that were searched, and the values are for where it went.", "In the first form at −1, the film doesn't go back once the defect is undone, but in r²SCAN stays 0.20 eV over where it began.", "In the second form at −1, in r²SCAN, HSE06 and HISS, the highest filled level lies over the conduction edge or within 0.3 eV of it, so in a larger cell the band may take its electrons.", "In the second form at −1, the film doesn't go back once the defect is undone, but in r²SCAN stays 0.20 eV over where it began."], "note_on_the_runs": "A run of rough relaxations has up to four, with the time of all and the steps of the longest.", "run_times": ["rough r²SCAN relaxations of a search, in our DFT code, 33 runs (177 to 178 atoms): 66 to 720 s each on 8 vCPUs (AMD EPYC, Intel Xeon).", "relaxations with a learned potential, and not DFT, 2 runs (178 atoms): 6 to 8 s each on one shared H100.", "r²SCAN relaxation and single point, in our DFT code, 6 runs (177 to 178 atoms): 304 to 469 s each on 8 vCPUs (AMD EPYC, Intel Xeon).", "single points in HSE06, DD-PBE0, HISS, with the search for lower states, in our DFT code, 3 runs (177 to 178 atoms): 39 to 46 s each on one H200.", "HSE06 relaxation and single point, in our DFT code, 3 runs (177 to 178 atoms): 21 to 24 s each on one H200.", "r²SCAN force constants by finite differences, in our DFT code, 3 runs (178 atoms): 404 to 603 s each on 8 vCPUs (AMD EPYC).", "the molecule H₂ in each method, in our DFT code (2 atoms): 65 s on one H200.", "rough r²SCAN relaxations of a search, in our DFT code, 28 runs (177 to 178 atoms): 201 to 2,675 s each on 4 vCPUs (AMD EPYC, Intel Xeon).", "single points in HSE06, DD-PBE0, HISS, with the search for lower states, in our DFT code (178 atoms): 61 s on one H100.", "HSE06 relaxation and single point, in our DFT code (178 atoms): 28 s on one H100.", "r²SCAN relaxation and single point, in our DFT code (177 atoms): 14 s on one H200.", "single points in r²SCAN, HSE06, DD-PBE0, HISS, with the search for lower states, in our DFT code (177 atoms): 138 s on one H200.", "single points in HSE06, with the search for lower states, in our DFT code (177 atoms): 45 s on one H200."]}